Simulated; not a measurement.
{"formula": "Ta2Ru", "space_group": "I4/mmm", "property": "surface energy and work function", "of": {"face": "(0 0 1)", "termination": "half a plane of Ru, with Ta at 1.59 Å beneath it as cut"}, "method": {"name": "r²SCAN on a slab", "program": "dft", "known_error": "In our r²SCAN tests, work functions were 0.2 eV too low on average and up to 0.7 (37 faces of 16 crystals), and five elements' mean surface energies within 21% of measurement; compounds' are untested."}, "notes": ["The surface stress is rough: in our test on one face of a metal, it went from 0.8 to 1.9 N/m with the mesh and the thickness.", "The cut leaves half of one plane on each side, and a face that ends in a whole plane can have very different values.", "The cut breaks 49.3 Ta–Ru (2.75 to 3.29 Å), 19.7 Ru–Ru (3.18 Å) and 9.9 Ta–Ta (3.17 Å) bonds per nm², for the two new faces together.", "The slab is bare and stoichiometric. A learned potential (PET-OMat) chose its cut and starting positions, from which r²SCAN relaxed it. A reconstruction may have been missed, and no other thickness was tried.", "The values leave out spin–orbit coupling."], "caution": "Some of these results are doubtful; see the notes after them.", "structure": {"cell": {"a": 3.184, "c": 9.752}, "sites": [["Ta", "4e", 0, 0, 0.3375], ["Ru", "2a", 0, 0, 0]], "relaxed_in": "r²SCAN", "starting_structure": "a calculated one from the Alexandria database", "slab": {"atoms": 18, "thickness_A": 14.6, "surface_cell": {"a": 4.5, "b": 4.5, "gamma": 90.0}}}, "values": {"surface_energy_J_per_m2": 2.63, "work_function_eV": 3.6, "tensile_surface_stress_averaged_over_directions_N_per_m": 4.1, "outer_atoms_move_out_from_slab_middle_A": {"Ru": -0.29}}, "ground_state": {"method": "r²SCAN", "program": "dft", "energy_above_hull_meV_per_atom": 15, "magnetic_order": "ferromagnetic"}, "notes_on_the_results": {"notes": ["The slab loses the crystal's weak moments, of up to 0.23 μB, so its energy is counted from the crystal without them. A run can lose moments even where they would lower its energy, so a slab with moments may be lower.", "The remaining notes are on the crystal's structure and ground state.", "DFT often gives a metal weak moments that the real one lacks, so this one's may not be real."]}, "run_times": {"this_property": ["The learned potential PET-OMat, first guess at the structure, which DFT may not use (3 atoms): 9 s on 4 vCPUs (AMD EPYC).", "The learned potential PET-OMat, screening and relaxations of candidate slabs, 3 runs (at most 96 atoms): from 18 s (1 face) to 65 s (12 faces) on 16 vCPUs, summing to 1.8 min.", "r²SCAN relaxation in a fixed cell, 4 runs (spin-polarised, cell with vacuum): from 1.7 min to 2.9 min (both of those: 15 atoms, 72 k-points, 6 steps) on 4 vCPUs, summing to 9.4 min.", "r²SCAN single point, 6 runs: from 23 s (6 atoms, 2,016 k-points) to 85 s (15 atoms, 136 k-points, cell with vacuum) on 4 vCPUs (Intel Xeon), summing to 5.7 min.", "r²SCAN relaxation in a fixed cell, 4 runs (spin-polarised, cell with vacuum): from 31 s (12 atoms, 84 k-points, 5 steps) to 3.9 min (24 atoms, 42 k-points, 6 steps) on 16 vCPUs, summing to 6.8 min.", "r²SCAN single point, 4 runs: from 16 s (6 atoms, 2,178 k-points) to 52 s (24 atoms, 99 k-points, cell with vacuum) on 16 vCPUs, summing to 2.3 min.", "r²SCAN single point, 2 runs (3 atoms, 6,358 k-points): 65 s (spin-polarised) and 77 s on 4 vCPUs (Intel Xeon).", "Together these used 4.1 vCPU-hours.", "These runs were for 4 cuts of its faces together."]}}